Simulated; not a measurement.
{"material": "amorphous SiO₂/largely crystalline HfO₂ with an oxide layer of 50% Ra and 50% Yb", "family": "dipole layers between amorphous silica and largely crystalline hafnia", "design": {"dopant": "Yb", "codopant": "Ra", "share": 50}, "added_cations_1e14_per_cm2": {"Ra": 3.63, "Yb": 3.63}, "method": "Learned potentials made this structure. NEP89 quenched the two films, and PET-MAD relaxed them, and then, with every mass set to 25 u, melted the middle of the stack at 5000 K, held it at 3200 K for 4.5 ps, cooled it to 1400 K in 9 ps and then to 100 K, and relaxed it. r²SCAN in VASP at 420 eV (PAW, Γ point, dipole correction) then relaxed it for up to 12 steps, towards 0.12 eV/Å. Atoms tagged 0 stayed where the potentials put them, and those tagged 2 moved as one body. A threshold shift is the vacuum step of a blank, which is the same stack with a layer of HfO₂, less this stack's. The learned potential is poor for open 4f shells, so it melted Lu in place of Yb, and only the DFT relaxation tells the two apart. There Yb is trivalent, with its 4f electrons held in the core, so their levels are left out of the gap. Our DFT code has no PAW file of Eu, Gd or Yb with 4f in the core, so VASP calculated these cells. The undoped ones are our DFT code's.", "check_against_measurements": "This method missed its check: for six elements, differences between mean shifts were 0.32 V off, where 0.25 was allowed and predicting no change gives 0.44. That supports a large change's direction, and not its size. The other quantities are unchecked. No measured shift was compared for Ra. No measured shift was compared for Yb.", "limits": "There is no silicon channel, gate metal or fixed charge, and the layer was put at the interface by hand. The potentials have no explicit long-range electrostatics. PET-MAD's energies favour large dipoles more than r²SCAN's do, so it probably exaggerates differences between layers. The slab's free faces can set its gap. The melt's height is fixed by an assumed volume for each oxide, which the added thickness mostly repeats.", "note": "This is one small glass. Its step scatters from glass to glass by 0.6 to 1.2 V, depending on the layer, so only the mean of many is a prediction. A state's shares are of its weight inside VASP's PAW spheres, and another division would give other shares.", "zero_of_the_shifts": "The blank only adds HfO₂ to HfO₂, which should shift nothing, yet its vacuum step lies 0.26 ± 0.05 V from that of the stack with no layer, for an unknown cause. So the zero of these shifts is unsure by about that much, and those from the blank were mostly more negative than the measured ones.", "threshold_shift_of_all_cells_V": {"mean": -0.791, "standard_error": 0.085, "cells": 128, "mean_from_the_stack_with_no_layer": -0.526}, "r2SCAN": {"vacuum_step_hafnia_less_silica_eV": -1.825, "slab_gap_eV": 4.19, "highest_filled_state_shares": {"O": 0.92, "Si": 0.0, "Hf": 0.02, "Ra": 0.04, "Yb": 0.01}, "lowest_empty_state_shares": {"O": 0.14, "Si": 0.0, "Hf": 0.85, "Ra": 0.0, "Yb": 0.0}, "threshold_shift_V": 0.487, "largest_force_left_eV_per_angstrom": 0.095, "dopants": {"Ra": {"effective_coordination_number": 5.32, "oxygen_bond_angstrom": 2.766, "share_of_its_oxygens_on_Si": 0.35, "share_of_its_oxygens_on_Hf": 0.71}, "Yb": {"effective_coordination_number": 4.57, "oxygen_bond_angstrom": 2.182, "share_of_its_oxygens_on_Si": 0.69, "share_of_its_oxygens_on_Hf": 0.38}}, "Si_O_Si_bridges": 41, "oxygens_on_one_Si": 14, "O_O_bonds": 0}, "structure_from_the_learned_potentials": {"cell_angstrom": [10.5, 10.5, 30.0], "elements": "O Si O O O O Si O O O Si O O O Si O O Si O Si O Si O O O Si O Si Si O Si Si O O O O Si O O O O O Si O O O O O Si Si Si Si O O O O O O O O Si O O Si Si Si O O Si O Si O Hf O O O Hf Hf Hf O O O Hf Hf O O O Hf Hf O O Hf O O O O Hf O O Hf Hf Hf O O O O O O Hf O Hf O O O O O Hf O Hf Hf O Hf O Hf O O O O O O Hf O Hf O O O O O Hf Hf O O O O O O O Ra O Ra Yb O O Yb O O O Ra O Ra Yb Yb", "tags": "101011110110010110111010100010111101110000100001001010100100000101101100222222211122122112121111122112221122211121212121212121212211221212111211111111111111111111", "positions_angstrom": [[0.326, 3.049, 13.488], [9.276, 6.598, 8.937], [6.098, 10.101, 17.442], [2.996, 5.014, 5.22], [6.573, 1.313, 11.417], [8.762, 7.255, 12.932], [0.758, 6.616, 16.239], [9.168, 1.737, 12.071], [1.563, 6.036, 6.951], [8.819, 6.224, 10.447], [9.868, 0.5, 11.194], [9.256, 2.443, 7.505], [2.486, 1.594, 8.944], [6.946, 7.46, 14.896], [8.118, 1.306, 7.394], [8.54, 10.256, 10.628], [4.096, 5.76, 12.122], [5.619, 5.34, 8.491], [4.099, 10.411, 11.54], [4.604, 9.442, 10.326], [1.625, 7.059, 17.616], [3.418, 9.474, 7.474], [2.992, 9.382, 13.596], [8.483, 7.932, 8.419], [2.61, 1.539, 13.143], [4.455, 5.193, 5.923], [5.246, 6.572, 5.561], [1.819, 4.564, 6.288], [1.813, 2.921, 12.777], [4.248, 5.209, 7.581], [3.652, 0.285, 13.056], [1.261, 2.359, 9.704], [3.719, 6.386, 14.511], [2.653, 4.151, 13.417], [0.328, 7.123, 8.884], [6.661, 6.252, 12.014], [7.667, 8.304, 13.678], [1.676, 2.992, 11.159], [0.644, 3.569, 8.792], [4.739, 2.2, 7.637], [10.146, 8.079, 6.509], [4.772, 8.794, 6.898], [8.28, 6.012, 11.94], [6.522, 4.073, 7.972], [7.016, 1.912, 6.36], [3.622, 9.763, 9.077], [6.17, 6.789, 8.019], [6.1, 9.757, 9.844], [5.922, 2.996, 6.881], [5.887, 7.631, 6.646], [7.118, 0.463, 10.176], [8.675, 8.676, 6.993], [0.267, 10.022, 12.06], [8.685, 10.321, 7.042], [0.147, 1.219, 9.974], [0.257, 4.085, 6.184], [2.465, 3.141, 6.809], [1.249, 5.183, 15.77], [2.119, 8.528, 7.327], [7.323, 1.287, 8.808], [10.026, 3.853, 7.638], [3.101, 0.407, 6.741], [5.366, 3.873, 5.621], [5.227, 6.392, 11.222], [0.922, 7.451, 7.39], [9.238, 3.025, 13.073], [4.941, 0.602, 14.094], [9.201, 5.213, 8.038], [2.914, 5.762, 13.217], [5.394, 5.317, 10.042], [3.167, 1.871, 7.489], [7.318, 8.254, 6.155], [9.764, 2.491, 23.25], [8.41, 9.495, 24.711], [3.159, 5.991, 24.721], [8.409, 5.991, 24.712], [9.777, 5.99, 23.244], [7.108, 4.239, 24.35], [9.777, 9.492, 23.242], [2.075, 5.639, 19.871], [4.189, 0.833, 18.88], [6.428, 0.508, 20.094], [1.862, 7.741, 24.351], [7.114, 7.742, 24.342], [9.76, 6.505, 16.864], [8.351, 0.755, 22.76], [5.96, 2.493, 24.779], [2.188, 9.21, 16.961], [8.319, 7.607, 20.707], [3.101, 4.234, 22.77], [8.504, 9.614, 14.169], [1.855, 0.743, 24.358], [7.447, 2.864, 19.66], [5.388, 2.559, 17.18], [4.304, 6.088, 21.12], [7.271, 5.754, 20.49], [5.289, 9.554, 19.14], [0.707, 2.491, 24.78], [5.63, 4.239, 22.966], [5.555, 2.368, 19.148], [3.224, 4.197, 20.637], [4.525, 5.992, 23.248], [0.381, 4.239, 22.967], [5.969, 5.996, 24.77], [1.046, 0.553, 20.485], [0.322, 9.793, 17.474], [3.114, 7.744, 22.766], [5.629, 0.745, 22.966], [4.513, 2.493, 23.257], [9.714, 6.022, 21.075], [2.952, 0.854, 20.534], [2.51, 0.649, 16.531], [5.97, 9.49, 24.772], [9.534, 2.5, 21.16], [5.64, 7.743, 22.954], [9.221, 9.512, 21.093], [7.108, 0.744, 24.349], [4.384, 2.411, 21.106], [4.524, 9.493, 23.25], [0.269, 9.567, 19.484], [3.151, 2.494, 24.739], [2.991, 7.708, 20.548], [8.352, 4.232, 22.762], [8.682, 4.225, 20.542], [0.718, 5.995, 24.774], [4.081, 9.496, 21.043], [3.158, 9.494, 24.722], [2.283, 2.74, 19.677], [0.381, 0.746, 22.967], [3.1, 0.755, 22.771], [5.693, 6.193, 19.329], [6.704, 8.157, 19.691], [1.856, 4.238, 24.357], [8.401, 2.493, 24.73], [1.029, 7.864, 20.38], [0.392, 7.742, 22.957], [9.839, 4.516, 18.925], [8.364, 7.744, 22.757], [8.311, 0.931, 20.581], [0.301, 6.296, 19.091], [9.221, 0.499, 18.932], [0.717, 9.489, 24.773], [4.762, 4.294, 19.291], [9.417, 7.837, 19.069], [6.142, 5.875, 17.484], [2.454, 9.422, 18.995], [8.778, 4.55, 12.528], [3.707, 4.854, 16.606], [4.071, 8.951, 16.229], [8.367, 9.007, 16.853], [1.024, 8.519, 13.274], [6.375, 9.008, 12.976], [4.309, 7.647, 18.984], [4.805, 8.203, 14.444], [1.012, 8.02, 15.389], [8.169, 2.599, 14.214], [4.692, 7.86, 10.784], [7.899, 4.954, 15.894], [1.66, 6.633, 12.761], [0.542, 2.197, 17.691], [7.111, 0.724, 13.286], [4.604, 0.707, 16.348]]}, "structure_after_r2SCAN": {"cell_angstrom": [10.5, 10.5, 30.0], "elements": "O Si O O O O Si O O O Si O O O Si O O Si O Si O Si O O O Si O Si Si O Si Si O O O O Si O O O O O Si O O O O O Si Si Si Si O O O O O O O O Si O O Si Si Si O O Si O Si O Hf O O O Hf Hf Hf O O O Hf Hf O O O Hf Hf O O Hf O O O O Hf O O Hf Hf Hf O O O O O O Hf O Hf O O O O O Hf O Hf Hf O Hf O Hf O O O O O O Hf O Hf O O O O O Hf Hf O O O O O O O Ra O Ra Yb O O Yb O O O Ra O Ra Yb Yb", "tags": "101011110110010110111010100010111101110000100001001010100100000101101100222222211122122112121111122112221122211121212121212121212211221212111211111111111111111111", "positions_angstrom": [[0.262, 3.103, 13.425], [9.276, 6.598, 8.937], [5.744, 10.267, 17.48], [2.996, 5.014, 5.22], [6.517, 1.342, 11.405], [8.629, 7.355, 12.928], [0.511, 6.775, 16.288], [9.091, 1.855, 11.999], [1.563, 6.036, 6.951], [8.796, 6.251, 10.45], [9.817, 0.578, 11.216], [9.256, 2.443, 7.505], [2.486, 1.594, 8.944], [6.805, 7.567, 14.909], [8.118, 1.306, 7.394], [8.514, 10.295, 10.641], [4.006, 5.772, 12.103], [5.619, 5.34, 8.491], [4.043, 10.454, 11.526], [4.583, 9.459, 10.343], [1.348, 7.241, 17.674], [3.418, 9.474, 7.474], [2.894, 9.425, 13.561], [8.483, 7.932, 8.419], [2.535, 1.587, 13.141], [4.455, 5.193, 5.923], [5.246, 6.572, 5.561], [1.819, 4.564, 6.288], [1.76, 2.977, 12.766], [4.248, 5.209, 7.581], [3.563, 0.324, 13.032], [1.269, 2.369, 9.712], [3.622, 6.459, 14.508], [2.582, 4.197, 13.462], [0.328, 7.123, 8.884], [6.591, 6.265, 11.983], [7.512, 8.391, 13.672], [1.699, 3.046, 11.142], [0.644, 3.569, 8.792], [4.739, 2.2, 7.637], [10.146, 8.079, 6.509], [4.772, 8.794, 6.898], [8.212, 6.08, 11.943], [6.522, 4.073, 7.972], [7.016, 1.912, 6.36], [3.622, 9.763, 9.077], [6.17, 6.789, 8.019], [6.082, 9.766, 9.859], [5.922, 2.996, 6.881], [5.887, 7.631, 6.646], [7.089, 0.482, 10.185], [8.675, 8.676, 6.993], [0.2, 10.135, 12.136], [8.685, 10.321, 7.042], [0.151, 1.239, 9.996], [0.257, 4.085, 6.184], [2.465, 3.141, 6.809], [0.983, 5.338, 15.811], [2.119, 8.528, 7.327], [7.323, 1.287, 8.808], [10.026, 3.853, 7.638], [3.101, 0.407, 6.741], [5.366, 3.873, 5.621], [5.15, 6.403, 11.216], [0.922, 7.451, 7.39], [9.163, 3.099, 13.055], [4.815, 0.671, 14.107], [9.201, 5.213, 8.038], [2.84, 5.81, 13.217], [5.33, 5.33, 10.03], [3.167, 1.871, 7.489], [7.318, 8.254, 6.155], [9.373, 2.761, 23.258], [8.018, 9.765, 24.718], [2.768, 6.261, 24.728], [8.018, 6.26, 24.72], [9.386, 6.26, 23.251], [6.717, 4.508, 24.357], [9.386, 9.762, 23.25], [1.705, 5.894, 19.952], [3.861, 1.065, 18.932], [6.1, 0.763, 20.112], [1.471, 8.011, 24.358], [6.723, 8.012, 24.35], [9.508, 6.699, 16.908], [7.96, 1.025, 22.768], [5.568, 2.763, 24.786], [1.886, 9.39, 17.007], [7.977, 7.861, 20.715], [2.71, 4.503, 22.777], [8.323, 9.723, 14.152], [1.464, 1.013, 24.365], [7.078, 3.107, 19.766], [5.138, 2.71, 17.227], [3.958, 6.34, 21.148], [6.947, 6.008, 20.456], [4.973, 9.791, 19.193], [0.316, 2.761, 24.788], [5.239, 4.509, 22.973], [5.216, 2.6, 19.197], [2.882, 4.465, 20.644], [4.134, 6.261, 23.256], [-0.01, 4.509, 22.975], [5.578, 6.266, 24.778], [0.716, 0.811, 20.46], [0.03, 9.986, 17.502], [2.722, 8.013, 22.774], [5.238, 1.015, 22.974], [4.122, 2.762, 23.265], [9.35, 6.281, 21.112], [2.608, 1.118, 20.553], [2.234, 0.821, 16.585], [5.579, 9.76, 24.78], [9.182, 2.764, 21.194], [5.249, 8.013, 22.962], [8.883, 9.768, 21.125], [6.717, 1.014, 24.357], [4.035, 2.679, 21.143], [4.133, 9.763, 23.258], [-0.069, 9.807, 19.497], [2.76, 2.764, 24.746], [2.635, 7.963, 20.551], [7.961, 4.502, 22.769], [8.337, 4.482, 20.559], [0.327, 6.265, 24.782], [3.726, 9.754, 21.082], [2.767, 9.764, 24.73], [1.973, 2.986, 19.714], [-0.01, 1.016, 22.974], [2.709, 1.025, 22.779], [5.35, 6.443, 19.328], [6.364, 8.398, 19.729], [1.465, 4.508, 24.364], [8.01, 2.763, 24.737], [0.679, 8.113, 20.407], [0.001, 8.012, 22.965], [9.5, 4.753, 18.972], [7.973, 8.013, 22.764], [7.977, 1.202, 20.588], [-0.045, 6.536, 19.11], [8.878, 0.726, 18.961], [0.326, 9.758, 24.781], [4.408, 4.535, 19.295], [9.084, 8.075, 19.1], [5.81, 6.116, 17.51], [2.122, 9.615, 19.04], [8.711, 4.639, 12.563], [3.434, 4.89, 16.617], [3.738, 9.137, 16.213], [8.069, 9.182, 16.88], [0.92, 8.561, 13.293], [6.204, 9.065, 12.969], [3.983, 7.9, 19.027], [4.64, 8.298, 14.533], [0.81, 8.156, 15.408], [8.094, 2.649, 14.189], [4.635, 7.875, 10.777], [7.626, 5.109, 15.935], [1.571, 6.668, 12.771], [0.241, 2.364, 17.751], [6.99, 0.802, 13.298], [4.316, 0.858, 16.362]]}, "run_times": ["melt and quench of 2 cells with the learned potential PET-MAD, 64 runs (162 atoms): 2,057 to 6,083 s each on 4 vCPUs (AMD EPYC, Intel Xeon).", "r²SCAN relaxation in VASP, 128 runs (162 atoms): 1,213 to 7,098 s each on 16 vCPUs (AMD EPYC, Intel Xeon).", "HSE06 single point in VASP, 4 runs (162 atoms): 1,849 to 2,240 s each on 16 vCPUs (AMD EPYC, Intel Xeon)."]}